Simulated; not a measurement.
{"formula": "In3GaN4", "space_group": "Cm", "property": "Seebeck coefficient against doping and temperature", "of": {"carriers": "holes"}, "method": {"name": "Boltzmann equation at a constant relaxation time, on r²SCAN's bands with spin–orbit coupling", "program": "The DFT code and BoltzTraP2 26.3.1", "known_error": "In our tests on 18 doped crystals with gaps under 1 eV in r²SCAN, it missed 76 measured coefficients by 24 μV/K in the median, and nine in ten by under 100."}, "notes": ["BoltzTraP2 interpolated the bands from 235 k-points that symmetry leaves distinct, and misses further points near the edges by about 1 meV.", "The undoped values hang on the gap, and the coefficient above all on the assumption that electrons and holes have the same relaxation time. At 300 K they hold only for a perfect crystal, since a real one's defects can outnumber so few carriers.", "Each mass is that of one parabolic band with as many holes and the same conductivity or Seebeck coefficient. Those are of the holes alone, and count the undoped crystal's own among them.", "The values without an axis are for grains of all orientations side by side. In so low a symmetry the axes are the conductivity's principal ones, which are found anew at each doping and temperature.", "While one sign of carrier conducts, the coefficient depends on how the relaxation time changes with energy, and not on its length. The second set of values has scattering in proportion to the density of states, which in doped crystals missed measurements by more, nearly always falling short, and sometimes had the wrong sign.", "Doping only moves the Fermi level in the static crystal's bands, which is crude at 10²¹ per cm³. Phonon drag and polarons are left out, and whether the crystal can be so doped or so heated isn't calculated."], "caution": "Some of these results are doubtful; see the notes after them.", "values": {"net_doping_per_cm3": [1e+18, 1e+19, 1e+20, 1e+21], "seebeck_coefficient_microvolt_per_K": {"300 K": [526, 334, 176, 87], "600 K": [-135, 429, 301, 148], "900 K": [-154, 21, 349, 189]}, "seebeck_coefficient_with_scattering_by_density_of_states_microvolt_per_K": {"300 K": [335, 232, 74, 53], "600 K": [-270, -367, 103, 90], "900 K": [-137, -205, -266, 94]}, "seebeck_coefficient_by_axis_microvolt_per_K": {"best conducting": {"300 K": [491, 298, 141, 81], "600 K": [-94, 410, 272, 140], "900 K": [-143, 46, 336, 186]}, "second": {"300 K": [584, 390, 214, 89], "600 K": [-157, 453, 322, 152], "900 K": [-169, 35, 360, 191]}, "third": {"300 K": [583, 389, 215, 92], "600 K": [-161, 434, 324, 152], "900 K": [-151, -23, 355, 192]}}, "conductivity_over_relaxation_time_1e18_per_ohm_m_s": {"300 K": [0.026, 0.25, 2.0, 16], "600 K": [0.11, 0.2, 1.8, 16], "900 K": [0.83, 0.51, 1.7, 16]}, "conductivity_over_relaxation_time_by_axis_1e18_per_ohm_m_s": {"best conducting": {"300 K": [0.049, 0.46, 3.2, 18], "600 K": [0.12, 0.27, 2.3, 18], "900 K": [0.88, 0.56, 2.0, 18]}, "second": {"300 K": [0.017, 0.17, 1.7, 17], "600 K": [0.1, 0.18, 1.7, 17], "900 K": [0.83, 0.49, 1.7, 17]}, "third": {"300 K": [0.013, 0.13, 1.3, 13], "600 K": [0.1, 0.14, 1.3, 14], "900 K": [0.8, 0.47, 1.4, 13]}}, "undoped_seebeck_coefficient_microvolt_per_K": {"300 K": -470, "600 K": -232, "900 K": -160}, "undoped_seebeck_coefficient_with_scattering_by_density_of_states_microvolt_per_K": {"300 K": -487, "600 K": -208, "900 K": -128}, "undoped_seebeck_coefficient_by_axis_microvolt_per_K": {"best conducting": {"300 K": -416, "600 K": -218, "900 K": -150}, "second": {"300 K": -511, "600 K": -247, "900 K": -172}, "third": {"300 K": -495, "600 K": -234, "900 K": -158}}, "undoped_conductivity_over_relaxation_time_1e18_per_ohm_m_s": {"300 K": 0.0029, "600 K": 0.2, "900 K": 0.93}, "undoped_conductivity_over_relaxation_time_by_axis_1e18_per_ohm_m_s": {"best conducting": {"300 K": 0.0033, "600 K": 0.21, "900 K": 0.97}, "second": {"300 K": 0.0028, "600 K": 0.2, "900 K": 0.93}, "third": {"300 K": 0.0027, "600 K": 0.19, "900 K": 0.88}}, "undoped_carriers_of_each_sign_per_cm3": {"300 K": 5900000000000000.0, "600 K": 5.3e+17, "900 K": 3.1e+18}, "fermi_level_below_the_valence_band_top_eV": {"300 K": [-0.1, -0.03, 0.04, 0.16], "600 K": [-0.26, -0.15, -0.02, 0.14], "900 K": [-0.36, -0.28, -0.1, 0.11]}, "conductivity_mass_in_electron_masses": {"300 K": [1.1, 1.1, 1.4, 1.8], "600 K": [1.5, 1.5, 1.6, 1.7], "900 K": [1.7, 1.7, 1.7, 1.7]}, "seebeck_mass_in_electron_masses": {"300 K": [1.3, 1.3, 1.7, 3.1], "600 K": [2.2, 2.2, 2.4, 3.0], "900 K": [2.7, 2.7, 2.7, 2.9]}, "highest_power_factor_over_relaxation_time_1e10_W_per_m_K2_s": {"300 K": 12, "600 K": 35, "900 K": 58}, "doping_at_that_power_factor_per_cm3": {"300 K": 1e+21, "600 K": 1e+21, "900 K": 1e+21}, "seebeck_coefficient_at_that_power_factor_microvolt_per_K": {"300 K": 87, "600 K": 148, "900 K": 189}, "with_a_coefficient_of_at_least_100_microvolt_per_K": {"highest_power_factor_over_relaxation_time_1e10_W_per_m_K2_s": {"300 K": 12}, "doping_at_that_power_factor_per_cm3": {"300 K": 7e+20}, "seebeck_coefficient_at_that_power_factor_microvolt_per_K": {"300 K": 101}}, "gap_of_these_bands_eV": 0.33}, "structure": {"cell": {"a": 12.681, "b": 3.449, "c": 5.992, "beta": 117.93}, "sites": [["In", "2a", 0, 0, 0], ["In", "2a", 0.2441, 0, 0.9068], ["In", "2a", 0.4888, 0, 0.4893], ["Ga", "2a", 0.7457, 0, 0.4176], ["N", "2a", 0.1947, 0, 0.2137], ["N", "2a", 0.4337, 0, 0.0975], ["N", "2a", 0.6827, 0, 0.6624], ["N", "2a", 0.9213, 0, 0.5933]], "relaxed_in": "r²SCAN", "starting_structure": "an ordered model of a disordered alloy, made by putting other elements into a structure from the Materials Project or the Crystallography Open Database and relaxing it with the learned potential PET-OMat"}, "ground_state": {"method": "r²SCAN", "program": "dft", "energy_above_hull_meV_per_atom": 47, "magnetic_order": "none"}, "notes_on_the_results": {"notes": ["The undoped crystal's own electrons and holes change the coefficient by 10 μV/K or more up to 10¹⁹ per cm³ at 600 K and up to 10²⁰ at 900 K, and the second set's often at heavier doping and lower temperature too. Those values, of which some even have their sign reversed, hang on the gap, and on giving electrons and holes the same relaxation time. r²SCAN usually makes a gap too narrow. HSE06 gives these bands a gap of 1.02 eV.", "The bands have a gap of 0.33 eV, against a gap of 0.33 eV without spin–orbit coupling.", "Within 0.3 eV of their top, the valence bands have maxima at Γ (one valley), at Γ (one valley, 0.07 eV lower) and at Γ (one valley, 0.12 eV lower).", "The highest power factor is sought among the dopings of 10¹⁷ to 10²¹ per cm³ that give the coefficient the carriers' own sign, and leave the Fermi level within 0.5 eV of the gap. At 300, 600 and 900 K it is still rising at one of those limits. At 300 K its coefficient is under 100 μV/K in size, so the carriers' own conduction of heat would leave a poor thermoelectric.", "The remaining notes are on the crystal's structure and ground state.", "Another structure of this formula, one from the Materials Project in space group P6_3mc, lies 26 meV per atom below the crystal.", "In r²SCAN, a gap as narrow as this crystal's is often half the real one, or less."]}, "run_times": {"this_property": ["r²SCAN+SOC single point with band energies, 4 runs (8 atoms, 160 k-points): from 11 s (bands at 30 k-points) to 20 s (bands at 112 k-points) on 16 vCPUs (AMD EPYC), summing to 57 s.", "BoltzTraP2, band interpolation and Boltzmann transport (8 atoms, 12 bands, 235 irreducible k-points): 42 s on 4 vCPUs (AMD EPYC).", "BoltzTraP2, band interpolation and search for valleys (8 atoms, 12 bands, 235 irreducible k-points): 34 s on 4 vCPUs (AMD EPYC).", "Together these used 20 vCPU-minutes."]}}